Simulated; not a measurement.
{"title": "Co-reactant's ligand exchange, on α-cristobalite SiO₂(101) with 4.9 single silanols per nm²: first Fe(iPr-amd)₂ binds at O–H and loses iPr-amd as HiPr-amd; and in this step H₂O replaces the grafted group's iPr-amd with OH, releasing HiPr-amd", "sort": "co-reactant's ligand exchange", "process": "Steps of this sort occur in a co-reactant's half-cycle of atomic layer deposition. These molecules and this surface are one of many combinations that were calculated for comparison, and need not be a working process.", "equation": "O–Fe(iPr-amd)* + H₂O → O–Fe(OH)* + HiPr-amd", "notation": "A star marks what is bound to the surface. The atoms before a grafted atom count the surface's hydrogens that its ligands have taken, and it may be bonded to more. iPr-amd is N,N'-diisopropylacetamidinato.", "surface": "α-cristobalite SiO₂(101) with 4.9 single silanols per nm², carrying the product of O–H* + Fe(iPr-amd)₂ → O–Fe(iPr-amd)* + HiPr-amd. Its Fe atom is bonded to one O and one OH of the face's own", "molecules": ["Fe(iPr-amd)₂, bis(N,N'-diisopropylacetamidinato)iron", "H₂O, water", "HiPr-amd, N,N'-diisopropylacetamidine"], "series": [{"series": "on α-cristobalite SiO₂(101) with 4.9 single silanols per nm²: first M(iPr-amd)₂ binds at O–H and loses iPr-amd as HiPr-amd; and in this step H₂O replaces the grafted group's iPr-amd with OH, releasing HiPr-amd", "what_changes": "the central atom M", "here": "Fe"}, {"series": "on α-cristobalite SiO₂(101) with 4.9 single silanols per nm²: first FeL₂ binds at O–H and loses L as HL; and in this step H₂O replaces the grafted group's L with OH, releasing HL", "what_changes": "the ligand L", "here": "iPr-amd"}, {"series": "on α-cristobalite SiO₂(101) with 4.9 single silanols per nm²: first Fe(iPr-amd)₂ binds at O–H and loses iPr-amd as HiPr-amd; and in this step HY replaces the grafted group's iPr-amd with Y, releasing HiPr-amd", "what_changes": "the molecule HY", "here": "H₂O"}, {"series": "on α-cristobalite SiO₂(101) with 4.9 single silanols per nm²: first Fe(iPr-amd)₂ binds at O–H and loses iPr-amd as HiPr-amd; and in this step H₂O replaces the grafted group's iPr-amd with OH, releasing HiPr-amd, with or without a helper, whose own adsorption counts in energies from the gas", "what_changes": "the helping molecule", "here": "none"}], "method": {"slab": "The slab was cut from the bulk crystal, with two sheets of tetrahedra. Its lowest layers are held at the bulk's places, and their cut bonds are capped with H. Its top was annealed with the learned potential PET-MAD-S 1.6, and r²SCAN+rVV10 then chose among several forms. The cell has r²SCAN+rVV10's own lattice constants. For this record DFT relaxed all but the 40 held atoms of the slab's 139 (FeSi₃₂C₈H₃₂N₂O₆₄), in a periodic cell of 12.86 by 12.86 Å at 99° (1.63 nm²) that is 27.5 Å high.", "dft": "Plane-wave PAW DFT in our DFT code, with a cutoff of 540 eV (around which the plane waves fade out), the Γ point alone, Gaussian smearing of 0.01 eV and a dipole correction. Each gas is one molecule in a box, at the same cutoff. Structures were converged on r²SCAN+rVV10's own forces, to 0.03 eV/Å unless a doubt says otherwise, by our optimiser, in which a learned potential only chooses the next point. Each energy is then a single point with a search for lower electronic states, magnetic ones included. The values in HSE06-D3(BJ), rev-vdW-DF2, RPBE and ωB97M-V are such single points on r²SCAN+rVV10's structures, and not those methods' own minima or saddles. RPBE has no dispersion term, so can put a state that dispersion binds, as it does a large adsorbed molecule, far too high.", "search": "Paths were searched with the potential PET-MAD (PET-MAD-S 1.6, learned from r²SCAN without spin), with D3(BJ) added. From 6 choices of reacting atoms it relaxed 260 poses with the bonds half made, tried to climb from 35 of them to saddles, and drove the bonds from 20 other starts, and found 29 paths, repeats included. The choices were of these sorts: at the grafted Fe, with the molecule's hydrogen going straight to the iPr-amd; at the grafted Fe, with the molecule's proton passed on by an OH bonded to one Si; at the grafted Fe, with the molecule's proton passed on by an OH bonded to one Fe and one Si. A second learned potential made 153 further searches for saddles and relaxed 200 poses of the adsorbed gas. 7 of the lowest paths were then tried in DFT. The record gives one that runs downhill from the gas if there is one, and otherwise the lowest, preferring those without side reactions. Each saddle has a negative curvature in DFT, and was followed down on both sides. A lower path, or another reaction altogether, may exist. Any barrier between the gas and the path's start wasn't searched for in DFT.", "zero_point_terms": "They are harmonic, from the vibrations of 14 atoms at and around the reacting bonds, with all the others held. Each is for r²SCAN+rVV10's own states, and needn't suit a method whose value is between others. None is given for a value whose free molecule isn't wholly among those atoms.", "warnings": "The optimiser's points go through the program's interface for dynamics, which can warn of a trajectory's energy whenever the search jumps to an unrelated structure. A real change of electronic state at a given structure shows against its single point, and is then listed as a doubt."}, "known_errors": ["This sort of step missed our check against measurements. Against 4 measured apparent activation energies, of silanes with silica's OH and of water with Al–CH₃, with zero-point terms added, r²SCAN+rVV10 was off by 0.27 eV on average (31% of their mean size), and too low in 2. On the same structures the error was 0.26 eV (30%) in HSE06-D3(BJ), 0.28 eV (33%) in rev-vdW-DF2, 0.48 eV (56%) in RPBE. Of 5 differences over 0.3 eV between those cases, r²SCAN+rVV10 had the right sign in 3, and was off by 0.45 eV (55%) on average. One reference was measured in supercritical CO₂, and one is our slope through two measured rates. No barrier of a metal precursor, or on a nitride, was checked. As a rough test of energies, one molecule's ligand exchanges in r²SCAN+rVV10 released this share of a whole cycle's measured heat, which includes the film's condensation: 72% for Al₂O₃.", "In 97 random steps of this kind, searched with one potential, a second search with twice the tries found a path more than 0.1 eV lower, or one with no barrier, in 16, where barriers averaged 0.9 eV. Three slower ones hadn't ended, and neither search can find a mechanism that wasn't among its routes.", "On our structures, mostly of non-metals, VASP's single points repeated 133 of r²SCAN+rVV10's barriers to 0.008 eV on average (1% of their mean size), and 159 reaction energies to 0.012 eV (1%). A finer k-mesh moved such values by under 0.01 eV on average (under 1%), and by 0.17 eV at most.", "Energies are electronic ones, extrapolated to no smearing, with no zero-point, thermal or entropy terms and no spin–orbit coupling. They hold for this slab and coverage, and the slab's size wasn't varied for this case."], "doubts": ["Some of these results are doubtful; see the notes after them."], "reacting_bonds": {"site_and_mechanism": "at the grafted Fe, with the molecule's hydrogen going straight to the iPr-amd", "bonds_to_form": ["H141–N116", "Fe112–O140"], "bonds_to_break": ["O140–H141"], "bonds_free_to_break_or_stay": ["Fe112–N116", "Fe112–N119"]}, "outcome": "One saddle was found on the path. The path's largest rise is from the path's end to the products apart.", "values": [{"quantity": "barrier"}, {"quantity": "saddle's energy from the gas"}, {"quantity": "reverse barrier"}, {"quantity": "largest rise", "definition": "Each method's own largest rise from one state to a later one, between the reactants and the products, among the states that it calculated. In r²SCAN+rVV10 it's from the path's end to the products apart.", "eV": {"r²SCAN+rVV10": 1.83, "HSE06-D3(BJ)": 1.81, "rev-vdW-DF2": 1.66, "RPBE": 0.56, "ωB97M-V": 1.77}, "agreement": "The slab's 4 methods with dispersion span 0.17 eV, or 9% of r²SCAN+rVV10's value."}, {"quantity": "adsorption energy", "definition": "The energy of the adsorbed complex less that of the reactants apart. It's negative where the gas binds, before it reacts. Only places near the reacting sites were searched.", "eV": {"r²SCAN+rVV10": -0.8, "HSE06-D3(BJ)": -0.79, "rev-vdW-DF2": -0.72, "RPBE": -0.41, "ωB97M-V": -0.69}, "agreement": "The slab's 4 methods with dispersion agree on the sign, and span 0.11 eV, or 14% of r²SCAN+rVV10's value. RPBE, without dispersion, has the same sign as r²SCAN+rVV10.", "zero_point_term_to_add_eV": {"r²SCAN+rVV10": 0.12}}, {"quantity": "reaction energy", "definition": "The energy of the products apart less that of the reactants apart. It's negative where the step releases energy. The surface after was relaxed from this path's end, and may not be in its lowest form.", "eV": {"r²SCAN+rVV10": 0.67, "HSE06-D3(BJ)": 0.81, "rev-vdW-DF2": 0.57, "RPBE": -0.25, "ωB97M-V": 0.81}, "agreement": "The slab's 4 methods with dispersion agree on the sign, and span 0.24 eV, or 36% of r²SCAN+rVV10's value. RPBE, without dispersion, has the opposite sign to r²SCAN+rVV10."}, {"quantity": "reaction energy to the lowest product found", "definition": "The same equation's energy, to the lowest product of a separate search over sites and conformers, which a learned potential proposed and DFT relaxed. No path to that product was calculated. This case's series take this value. Its route or site, before it relaxed: at the grafted Fe, with the molecule's proton passed on by an OH bonded to one Si. In it O105 is bonded to H141, Si82 and Fe112; Fe112 is bonded to O98, O140 and O105; O140 is bonded to H142 and Fe112; H141 is bonded to O105.", "eV": {"r²SCAN+rVV10": 0.31, "HSE06-D3(BJ)": 0.4, "rev-vdW-DF2": 0.28, "RPBE": -0.5, "ωB97M-V": 0.41}, "agreement": "The slab's 4 methods with dispersion agree on the sign, and span 0.13 eV, or 42% of r²SCAN+rVV10's value. RPBE, without dispersion, has the opposite sign to r²SCAN+rVV10."}, {"quantity": "reaction energy before anything leaves", "definition": "The energy of the path's end less that of the reactants apart.", "eV": {"r²SCAN+rVV10": -1.16, "HSE06-D3(BJ)": -0.99, "rev-vdW-DF2": -1.09, "RPBE": -0.76, "ωB97M-V": -0.96}, "agreement": "The slab's 4 methods with dispersion agree on the sign, and span 0.20 eV, or 17% of r²SCAN+rVV10's value. RPBE, without dispersion, has the same sign as r²SCAN+rVV10.", "zero_point_term_to_add_eV": {"r²SCAN+rVV10": 0.13}}, {"quantity": "desorption energy of what leaves", "definition": "The energy of the products apart less that of the path's end. It includes the surface's relaxation afterwards, and no barrier to it was searched for.", "eV": {"r²SCAN+rVV10": 1.83, "HSE06-D3(BJ)": 1.81, "rev-vdW-DF2": 1.66, "RPBE": 0.5, "ωB97M-V": 1.77}, "agreement": "The slab's 4 methods with dispersion agree on the sign, and span 0.17 eV, or 9% of r²SCAN+rVV10's value. RPBE, without dispersion, has the same sign as r²SCAN+rVV10."}], "notes": ["No rate is given, since the barrier or the vibrations that were calculated don't support one."], "states": {"about": "All of these are r²SCAN+rVV10's, unless a key names another method. An atom's number is its place in the cell, and a bonded neighbour is any atom within about 1.3 times the sum of the covalent radii, which at a saddle can be a mere contact. Energies count from the surface before the step, with any arriving gas far away. An imaginary wavenumber is from DFT's curvature along a direction that the optimiser's model gave, so its size is a lower limit. Stiff vibrations are the harmonic ones above 1300 cm⁻¹, of the atoms around the reacting bonds alone. Atoms' moments are Hirshfeld's. A slab's gap and edges are those of the whole thin slab at its k-points, surface states and underside included, so they aren't the material's own. Where a molecule has no bound empty level, its LUMO is a state of its box. The dipole is the whole cell's, and is positive where its positive end is on top.", "in_order": [{"state": "the surface before the step", "is": "a minimum", "lengths_Å": {"Fe112–N116": 2.13, "Fe112–N119": 2.01}, "stiff_vibrations_per_cm": [1306, 1323, 1364, 1468, 1479, 2958, 3026, 3721], "bonded_neighbours_Å": {"Fe112": "O98 1.85, O104 2.26, N119 2.01, N116 2.13", "N116": "C117 1.34, C114 1.47, Fe112 2.13", "N119": "C117 1.33, C120 1.45, Fe112 2.01"}, "bader_charges_e": {"Fe112": 1.35, "N116": -1.3, "N119": -1.32}, "moments_muB": {"cell": 4.0, "Fe112": 3.58, "O98": 0.13}, "gap_eV": {"r²SCAN+rVV10": 1.52, "HSE06-D3(BJ)": 3.97}, "band_edges_from_the_vacuum_eV": {"r²SCAN+rVV10": {"highest_filled": -3.65, "lowest_empty": -2.14}, "HSE06-D3(BJ)": {"highest_filled": -5.05, "lowest_empty": -1.09}}, "dipole_e_Å": 0.49}, {"state": "the arriving gas", "is": "a molecule of H₂O", "lengths_Å": {"O140–H141": 0.96}, "stiff_vibrations_per_cm": [1642, 3811, 3913], "bonded_neighbours_Å": {"O140": "H141 0.96, H142 0.96", "H141": "O140 0.96"}, "bader_charges_e": {"O140": -1.13, "H141": 0.57}, "homo_lumo_gap_eV": {"r²SCAN+rVV10": 7.22, "HSE06-D3(BJ)": 7.97}}, {"state": "the adsorbed complex", "is": "a minimum off the path, the lowest that was found with the gas whole, which may lie at another site", "energy_eV": -0.8, "lengths_Å": {"O140–H141": 0.97, "O140–H108": 1.54, "H142–O97": 1.75}, "bonded_neighbours_Å": {"O97": "H101 0.96, Si73 1.64", "H108": "O104 1.02", "O140": "H141 0.97, H142 0.98", "H141": "O140 0.97", "H142": "O140 0.98"}, "bader_charges_e": {"O97": -1.43, "H108": 0.67, "O140": -1.22, "H141": 0.61, "H142": 0.63, "sum over the atoms from the gas": 0.03}, "moments_muB": {"cell": 4.0, "Fe112": 3.59, "O98": 0.12}, "gap_eV": {"r²SCAN+rVV10": 1.53, "HSE06-D3(BJ)": 3.81}, "dipole_e_Å": 0.43}, {"state": "the path's start", "is": "a minimum", "energy_eV": -0.24, "lengths_Å": {"H141–N116": 1.71, "Fe112–O140": 2.27, "O140–H141": 1.01, "Fe112–N116": 2.27, "Fe112–N119": 2.02}}, {"state": "the saddle", "is": "a saddle", "energy_eV": -0.23, "lengths_Å": {"H141–N116": 1.5, "Fe112–O140": 2.17, "O140–H141": 1.07, "Fe112–N116": 2.51, "Fe112–N119": 2.0}, "angles_deg": {"O140–H141–N116": 159, "Fe112–N116–H141": 60, "H141–O140–Fe112": 76, "N116–Fe112–O140": 65, "N119–Fe112–O140": 95}, "imaginary_wavenumber_per_cm": 46, "bonded_neighbours_Å": {"Fe112": "O98 1.87, O140 2.17, O104 2.20, N119 2.00", "N116": "C117 1.33, C114 1.46", "N119": "C117 1.34, C120 1.46, Fe112 2.00", "O140": "H142 0.96, H141 1.07, Fe112 2.17", "H141": "O140 1.07"}, "bader_charges_e": {"Fe112": 1.37, "N116": -1.3, "N119": -1.31, "O140": -1.23, "H141": 0.61}, "moments_muB": {"cell": 4.0, "Fe112": 3.58, "O98": 0.12}, "gap_eV": {"r²SCAN+rVV10": 1.73, "HSE06-D3(BJ)": 4.23}, "dipole_e_Å": 0.62}, {"state": "the path's end", "is": "a minimum", "energy_eV": -1.16, "lengths_Å": {"H141–N116": 1.02, "Fe112–O140": 1.84, "O140–H141": 2.72, "Fe112–N116": 3.13, "Fe112–N119": 2.01}, "bonded_neighbours_Å": {"Fe112": "O140 1.84, O98 1.86, N119 2.01", "N116": "H141 1.02, C117 1.34, C114 1.47", "N119": "C117 1.32, C120 1.47, Fe112 2.01", "O140": "H142 0.97, Fe112 1.84", "H141": "N116 1.02"}, "bader_charges_e": {"Fe112": 1.32, "N116": -1.25, "N119": -1.3, "O140": -1.26, "H141": 0.44}, "moments_muB": {"cell": 4.0, "Fe112": 3.55, "O140": 0.15, "O98": 0.14}, "gap_eV": {"r²SCAN+rVV10": 2.1, "HSE06-D3(BJ)": 4.23}, "dipole_e_Å": 0.79, "other_bonds_since_the_reactants": "O104–Fe112 parted"}, {"state": "the surface after the step", "is": "a minimum", "lengths_Å": {"Fe112–O140": 1.79}, "stiff_vibrations_per_cm": [3774, 3783], "bonded_neighbours_Å": {"Fe112": "O140 1.79, O98 1.86, O104 2.14", "O140": "H142 0.96, Fe112 1.79"}, "bader_charges_e": {"Fe112": 1.32, "O140": -1.2}, "moments_muB": {"cell": 4.0, "Fe112": 3.58, "O140": 0.19, "O98": 0.11}, "gap_eV": {"r²SCAN+rVV10": 2.12, "HSE06-D3(BJ)": 4.23}, "band_edges_from_the_vacuum_eV": {"r²SCAN+rVV10": {"highest_filled": -5.1, "lowest_empty": -2.99}, "HSE06-D3(BJ)": {"highest_filled": -6.42, "lowest_empty": -2.19}}, "dipole_e_Å": -0.28}, {"state": "the leaving gas", "is": "a molecule of C₈H₁₈N₂", "lengths_Å": {"H141–N116": 1.01}, "stiff_vibrations_per_cm": [1349, 1366, 1513, 1669, 2943, 3055, 3608], "bonded_neighbours_Å": {"N116": "H141 1.01, C117 1.37, C114 1.46", "N119": "C117 1.28, C120 1.45", "H141": "N116 1.01"}, "bader_charges_e": {"N116": -1.21, "N119": -1.26, "H141": 0.38}, "homo_lumo_gap_eV": {"r²SCAN+rVV10": 4.92, "HSE06-D3(BJ)": 5.2}}]}, "structures": {"about": "Positions in Å of the reacting groups and the atoms that hold them, with the vacuum along +z. The slab is periodic in its plane, so two bonded atoms may be printed a cell apart. The minima and saddles are r²SCAN+rVV10's.", "the path's start": "O98 1.49 11.30 13.85; O104 4.65 11.64 14.16; Fe112 2.70 11.66 15.23; C113 5.15 14.82 17.82; C114 4.69 14.20 16.50; C115 4.35 15.27 15.46; N116 3.64 13.19 16.62; C117 2.41 13.39 17.10; C118 2.00 14.53 17.98; N119 1.56 12.44 16.71; C120 0.21 12.24 17.22; C121 -0.81 12.93 16.33; C122 -0.06 10.74 17.29; H123 6.11 15.33 17.67; H124 4.45 15.56 18.21; H125 5.29 14.05 18.58; H126 5.54 13.64 16.11; H127 4.11 14.80 14.50; H128 3.48 15.87 15.75; H129 5.19 15.94 15.31; H130 0.92 14.57 18.12; H131 2.48 14.46 18.96; H132 2.31 15.48 17.53; H133 0.13 12.65 18.24; H134 -1.83 12.76 16.68; H135 -0.72 12.53 15.31; H136 -0.63 14.01 16.29; H137 0.02 10.31 16.29; H138 0.65 10.24 17.95; H139 -1.07 10.55 17.66; O140 4.23 10.64 16.56; H141 4.18 11.59 16.89; H142 3.84 10.07 17.23", "the saddle": "O98 1.49 11.27 13.87; O104 4.64 11.69 14.17; Fe112 2.71 11.62 15.24; C113 5.09 15.13 17.93; C114 4.75 14.42 16.62; C115 4.45 15.41 15.49; N116 3.73 13.38 16.71; C117 2.46 13.55 17.06; C118 1.94 14.73 17.83; N119 1.66 12.55 16.67; C120 0.32 12.32 17.18; C121 -0.74 12.92 16.26; C122 0.10 10.82 17.32; H123 6.03 15.67 17.82; H124 4.33 15.86 18.22; H125 5.20 14.41 18.74; H126 5.65 13.88 16.33; H127 4.30 14.88 14.55; H128 3.55 16.00 15.69; H129 5.28 16.10 15.36; H130 0.85 14.75 17.84; H131 2.30 14.71 18.86; H132 2.29 15.66 17.38; H133 0.22 12.77 18.18; H134 -1.75 12.70 16.62; H135 -0.63 12.50 15.26; H136 -0.63 14.01 16.20; H137 0.20 10.34 16.34; H138 0.84 10.38 17.99; H139 -0.89 10.60 17.71; O140 4.27 10.91 16.59; H141 4.18 11.95 16.83; H142 3.98 10.39 17.33", "the path's end": "O98 1.19 11.37 13.78; O104 5.08 11.75 14.35; Fe112 2.10 10.96 15.35; C113 5.24 14.90 17.75; C114 4.79 14.45 16.37; C115 4.46 15.60 15.43; N116 3.73 13.42 16.39; C117 2.50 13.44 16.91; C118 2.08 14.61 17.75; N119 1.71 12.40 16.70; C120 0.39 12.31 17.34; C121 -0.69 12.92 16.45; C122 0.10 10.84 17.62; H123 6.20 15.42 17.66; H124 4.55 15.59 18.23; H125 5.39 14.04 18.41; H126 5.62 13.90 15.93; H127 4.25 15.22 14.43; H128 3.59 16.18 15.75; H129 5.31 16.28 15.35; H130 1.01 14.78 17.66; H131 2.31 14.43 18.80; H132 2.59 15.51 17.44; H133 0.40 12.84 18.30; H134 -1.68 12.82 16.91; H135 -0.71 12.40 15.49; H136 -0.51 13.97 16.26; H137 0.05 10.28 16.68; H138 0.87 10.40 18.25; H139 -0.87 10.72 18.11; O140 3.64 9.96 15.43; H141 3.96 12.63 15.80; H142 3.79 9.12 14.97"}, "notes_on_the_results": {"doubts": ["The path's start lies 0.56 eV above the adsorbed complex. No path up to it was converged, so a higher saddle may lie there. Or a much easier way may start from that complex.", "Another proposed path, which might be lower, came to nothing in DFT. The path has a hump, at which no saddle was found."]}, "run_times": ["search for the lowest product with the learned potential PET-MAD and D3(BJ), 2 runs (142 to 167 atoms): 1,035 to 1,051 s each on 16 vCPUs (AMD EPYC).", "first guesses at the step's saddles with the learned potential PET-MAD and D3(BJ), 2 runs (142 to 167 atoms): 616 to 635 s each on 16 vCPUs (AMD EPYC).", "relaxations with a learned potential, and not DFT, 3 runs (114 to 142 atoms): 27 to 61 s each on one shared H100.", "checks of the proposed structures with the learned potential PET-MAD and D3(BJ), 3 runs (142 to 167 atoms): 361 to 881 s each on 8 vCPUs (AMD EPYC).", "r²SCAN+rVV10 relaxation in our DFT code, with the learned potential PET-MAD choosing the steps, 23 runs (112 to 142 atoms): 32 to 2,042 s each on 16 vCPUs (AMD EPYC, Intel Xeon).", "r²SCAN+rVV10 single point in our DFT code, with a search for lower electronic states, 26 runs (112 to 142 atoms): 43 to 624 s each on 16 vCPUs (AMD EPYC, AMD EPYC 9755, Intel Xeon, Intel Xeon 6975P-C, Intel Xeon Platinum 8259CL, Intel Xeon Platinum 8488C).", "r²SCAN+rVV10 relaxation of a molecule in our DFT code, with the learned potential PET-MAD choosing the steps (55 atoms): 1,123 s on 16 vCPUs (Intel Xeon).", "r²SCAN+rVV10 single point of a molecule in our DFT code, with a search for lower electronic states (55 atoms): 119 s on 16 vCPUs (AMD EPYC).", "search for the step's paths with the learned potential PET-MAD and D3(BJ) (142 atoms): 11,879 s on 16 vCPUs (AMD EPYC).", "searches for saddles and their ends with a learned potential, and not DFT, 3 runs (142 atoms): 37 to 611 s each on one shared H100.", "turning groups about their bonds, with no energies: 3 s on 4 vCPUs (Intel Xeon).", "r²SCAN+rVV10 relaxation of a molecule in our DFT code, with the learned potential PET-MAD choosing the steps, 3 runs (3 to 28 atoms): 12 to 62 s each on 8 vCPUs (AMD EPYC).", "r²SCAN+rVV10 single point of a molecule in our DFT code, with a search for lower electronic states, 3 runs (3 to 28 atoms): 15 to 43 s each on 8 vCPUs (AMD EPYC).", "r²SCAN+rVV10 search for saddles and their ends in our DFT code, with the learned potential PET-MAD choosing the steps (142 atoms): 23,812 s on 16 vCPUs (AMD EPYC).", "rev-vdW-DF2 single point in our DFT code, with a search for lower electronic states, 2 runs (114 to 139 atoms): 173 to 182 s each on 16 vCPUs (Intel Xeon 6975P-C).", "RPBE single point in our DFT code, with a search for lower electronic states, 2 runs (114 to 139 atoms): 106 to 154 s each on 16 vCPUs (AMD EPYC 9755).", "HSE06-D3(BJ) single point in our DFT code, with a search for lower electronic states, 2 runs (114 to 139 atoms): 25 to 27 s each on one H100.", "ωB97M-V single point in our DFT code, with a search for lower electronic states, 2 runs (114 to 139 atoms): 72 to 85 s each on one H100.", "rev-vdW-DF2 single point of a molecule in our DFT code, with a search for lower electronic states, 2 runs (3 to 28 atoms): 11 to 62 s each on 8 vCPUs (AMD EPYC, Intel Xeon).", "RPBE single point of a molecule in our DFT code, with a search for lower electronic states, 2 runs (3 to 28 atoms): 6 to 24 s each on 8 vCPUs (AMD EPYC, Intel Xeon).", "HSE06-D3(BJ) single point of a molecule in our DFT code, with a search for lower electronic states (3 atoms): 12 s on 8 vCPUs (AMD EPYC).", "ωB97M-V single point of a molecule in our DFT code, with a search for lower electronic states (3 atoms): 34 s on 8 vCPUs (AMD EPYC).", "HSE06-D3(BJ) single point of a molecule in our DFT code, with a search for lower electronic states (28 atoms): 18 s on one H100.", "ωB97M-V single point of a molecule in our DFT code, with a search for lower electronic states (28 atoms): 17 s on one H100.", "rev-vdW-DF2 single points on 4 structures in our DFT code, with a search for lower electronic states (142 atoms): 684 s on 16 vCPUs (Intel Xeon 6975P-C).", "RPBE single points on 4 structures in our DFT code, with a search for lower electronic states (142 atoms): 391 s on 16 vCPUs (Intel Xeon).", "HSE06-D3(BJ) single points on 4 structures in our DFT code, with a search for lower electronic states (142 atoms): 100 s on one H100.", "ωB97M-V single points on 4 structures in our DFT code, with a search for lower electronic states (142 atoms): 341 s on one H100.", "r²SCAN+rVV10 force constants by finite differences in our DFT code, 5 runs (114 to 142 atoms): 1,281 to 6,229 s each on 16 vCPUs (AMD EPYC, Intel Xeon, Intel Xeon Platinum 8259CL).", "r²SCAN+rVV10 force constants by finite differences in our DFT code, 2 runs (3 to 28 atoms): 35 to 804 s each on 8 vCPUs (AMD EPYC, AMD EPYC 9755)."]}